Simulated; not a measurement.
{"formula": "Li2AgPO4", "space_group": "I-42m", "property": "effective masses", "method": {"name": "r²SCAN without spin–orbit coupling or phonons, as the bare bands' conductivity masses, averaged over each edge's carriers at 300 K", "program": "The DFT code and BoltzTraP2 26.3.1", "known_error": "In our tests against HSE06 with spin–orbit coupling, r²SCAN's mean masses were 8% off for the electrons of 12 semiconductors and 13% off for the holes of nine, which were mostly too light."}, "notes": ["A carrier's mass is the harmonic mean over directions.", "The distance to the next band is the least at one k-point, among the states within 0.1 eV of the edge.", "Coordinates of k are in the reciprocal axes of the conventional cell.", "The remaining notes are on the crystal's structure and ground state.", "r²SCAN puts Cu's and Ag's filled d levels too high, so such a compound's gap is typically 0.8 to 1.5 eV too narrow, and can close."], "values": {"electron_mass_mₑ": 0.49, "electron_masses_by_direction_mₑ": {"in the ab plane": 0.46, "along c": 0.55}, "electron_density_of_states_mass_mₑ": 0.48, "effective_density_of_conduction_states_at_300_K_per_cm3": 8.4e+18, "conduction_bottom_at": "Γ", "distance_to_the_next_conduction_band_eV": 3.56, "hole_mass_mₑ": 1.7, "hole_masses_by_direction_mₑ": {"in the ab plane": 1.2, "along c": 12}, "hole_density_of_states_mass_mₑ": 6.3, "effective_density_of_valence_states_at_300_K_per_cm3": 3.9e+20, "valence_top_at": "near k = (0.58, 0, 0)", "distance_to_the_next_valence_band_eV": 1.01}, "structure": {"cell": {"a": 4.827, "c": 7.415}, "sites": [["Li", "4d", 0, 0.5, 0.25], ["Ag", "2a", 0, 0, 0], ["P", "2b", 0, 0, 0.5], ["O", "8i", 0.1828, 0.1828, 0.3765]], "relaxed_in": "r²SCAN", "starting_structure": "a calculated one from the Alexandria database"}, "ground_state": {"method": "r²SCAN", "program": "dft", "energy_above_hull_meV_per_atom": 22, "magnetic_order": "none"}, "run_times": {"this_property": ["r²SCAN single point with band energies, 7 runs (8 atoms, 5×5×5 k-mesh): from 3 s (bands at 17 k-points) to 15 s (bands at 320 k-points) on 4 vCPUs, summing to 53 s.", "BoltzTraP2, band interpolation and Boltzmann transport (8 atoms, 2 bands, 582 irreducible k-points): 26 s on 4 vCPUs (AMD EPYC).", "Together these used 5.3 vCPU-minutes."]}}